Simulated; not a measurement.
{"formula": "Sc2InSb", "space_group": "I-4m2", "property": "relaxed structure and formation energy", "method": {"name": "r²SCAN", "program": "dft", "known_error": "On compounds other than oxides and halides in our tests, it missed measured formation enthalpies by 0.06 eV per atom and volumes by 1.6% on average. Its competing phases and elements may have used any of our builds. Put on one zero, their energies agreed within 0.13 meV per atom in nine of ten, but about one magnetic run in fifty ended in another state."}, "notes": ["A learned potential took the relaxation's first steps, and DFT finished it. No distortion of lower symmetry was looked for, except any that an order of spins or orbitals brings, so the crystal may be unstable against one.", "The values with spin–orbit coupling rest on a further run, with no atom moved. All the others leave it out.", "The hull is built from a list of measured and predicted phases of these elements, in the same method. Most of those were relaxed by a learned potential and then loosely by DFT, which in a few left the potential's cell as it was.", "In our tests the cohesive energies of 22 transition metals missed by 0.4 eV per atom on average, and a compound carries its elements' errors in proportion.", "The states at the Fermi level are averaged over about 0.1 eV.", "A label such as Sc1 counts that element's sites, in the structure's order.", "Our list of phases has no other structure of this formula, so none was compared."], "structure": {"cell": {"a": 4.215, "c": 10.246}, "sites": [["Sc", "2a", 0, 0, 0], ["Sc", "2c", 0, 0.5, 0.25], ["In", "2b", 0, 0, 0.5], ["Sb", "2d", 0, 0.5, 0.75]], "relaxed_in": "r²SCAN", "before_relaxation": {"source": "a calculated one from the Alexandria database", "space_group": "I-4m2", "cell": {"a": 4.231, "c": 10.245}, "sites": [["Sc", "2a", 0, 0, 0], ["Sc", "2c", 0, 0.5, 0.25], ["In", "2b", 0, 0, 0.5], ["Sb", "2d", 0, 0.5, 0.75]]}}, "values": {"formation_energy_eV_per_atom": -0.699, "energy_above_hull_meV_per_atom": 140, "cohesive_energy_eV_per_atom": 3.95, "band_gap_eV": 0.0, "states_at_fermi_level_per_eV_per_atom": 0.47, "unenhanced_sommerfeld_coefficient_mJ_per_K2_per_mol_of_atoms": 1.1, "density_g_per_cm3": 5.96, "volume_Å3_per_atom": 22.75, "magnetic_order": "none", "formation_energy_with_spin_orbit_eV_per_atom": -0.7, "band_gap_with_spin_orbit_eV": 0.0, "states_at_fermi_level_with_spin_orbit_per_eV_per_atom": 0.46, "dimensions_of_bonding": 3, "is_polar": false, "nearest_neighbours_Å": {"Sc–In": 2.98, "Sc–Sb": 2.98}, "neighbours": {"Sc1": "4 In at 2.98 Å, 4 Sc at 3.32 Å and 4 Sb at 3.32 Å [cuboctahedron]", "Sc2": "4 Sb at 2.98 Å, 4 Sc at 3.32 Å and 4 In at 3.32 Å [cuboctahedron]", "In": "8 Sc (4 at 2.98 and 4 at 3.32 Å) and 4 Sb at 3.32 Å [cuboctahedron]", "Sb": "8 Sc (4 at 2.98 and 4 at 3.32 Å) and 4 In at 3.32 Å [cuboctahedron]"}, "lowest_mixture_of_other_formulas": [{"formula": "ScIn", "space_group": "P4/mmm", "share_of_atoms": 0.5, "formation_energy_eV_per_atom": -0.556, "structure_is_from": "the Materials Project"}, {"formula": "ScSb", "space_group": "Fm-3m", "share_of_atoms": 0.5, "formation_energy_eV_per_atom": -1.121, "structure_is_from": "the Materials Project"}], "energy_above_that_mixture_meV_per_atom": 140}, "notes_on_the_results": {"notes": ["The formation energy is relative to hcp Sc (ferromagnetic in r²SCAN, unlike the real metal; the moments lower that metal by about 40 meV per Sc atom), tetragonal In and rhombohedral Sb.", "No lower state came from starting with parallel spins."]}, "run_times": {"relaxation_and_ground_state": ["The learned potential PET-MAD, first guess at the structure, which DFT may not use (4 atoms): 9 s on 4 vCPUs (Intel Xeon).", "r²SCAN single point, 4 runs (4 atoms): from 5 s (400 k-points, light settings) to 13 s (128 k-points, spin-polarised) on 4 vCPUs (AMD EPYC), summing to 42 s.", "r²SCAN relaxation (4 atoms, 400 k-points, 5 steps): 22 s on 4 vCPUs (Intel Xeon).", "r²SCAN relaxation (4 atoms, 2,304 k-points, 5 steps): 12 s on 16 vCPUs (AMD EPYC).", "r²SCAN single point with band energies (4 atoms, 512 k-points, bands at 210 k-points): 17 s on 4 vCPUs (AMD EPYC).", "r²SCAN single point with density of states (4 atoms, 1,728 k-points): 25 s on 4 vCPUs (Intel Xeon).", "r²SCAN+SOC single point with density of states (4 atoms, 1,728 k-points): 16 s on 16 vCPUs (AMD EPYC).", "Together these used 15 vCPU-minutes."]}}